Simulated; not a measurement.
{"formula": "Ca2Fe12As7", "space_group": "Pm", "property": "Bader charges", "method": {"name": "r²SCAN, with Bader's analysis of the density", "program": "our DFT code", "known_error": "In our tests on over 100 crystals, our DFT code's and VASP's mean charges of an element differed by 0.01 e in the median, and by about 0.3 e at most, in perchlorates, where our DFT code's match a calculation with all the electrons."}, "notes": ["Sites are numbered by element in the order of the structure's list, and are given only where an element's atoms differ by 0.05 e or more.", "A Bader charge is not an oxidation state: in a salt it's usually smaller, and in an alloy it also counts how the atoms share the space.", "Our own script averages the atoms' charges, and gives any maximum of the density on a bond between two like atoms of a non-metal or metalloid to those atoms.", "Electrons between the atoms, as in an electride, count as an atom's unless the density has a maximum there.", "The remaining notes are on the crystal's structure and ground state.", "r²SCAN puts the magnetic metals Cr, Fe and Co too low in energy beside many of their compounds, so one that has been made can seem unstable, most of all where that element is among its competing phases.", "r²SCAN can give a metal moments that are too large, or that the real one lacks, and can choose the wrong order."], "caution": "The crystal's structure or ground state is in some doubt; see the notes after the results.", "structure": {"cell": {"a": 9.865, "b": 3.664, "c": 9.899, "beta": 119.14}, "sites": [["Ca", "1a", 0, 0, 0], ["Ca", "1b", 0.3217, 0.5, 0.6559], ["Fe", "1a", 0.0997, 0, 0.3676], ["Fe", "1a", 0.2618, 0, 0.8813], ["Fe", "1a", 0.3852, 0, 0.2151], ["Fe", "1a", 0.6175, 0, 0.7167], ["Fe", "1a", 0.766, 0, 0.1623], ["Fe", "1a", 0.8171, 0, 0.6098], ["Fe", "1b", 0.0461, 0.5, 0.7542], ["Fe", "1b", 0.2351, 0.5, 0.285], ["Fe", "1b", 0.5422, 0.5, 0.1309], ["Fe", "1b", 0.585, 0.5, 0.4863], ["Fe", "1b", 0.7006, 0.5, 0.9502], ["Fe", "1b", 0.8686, 0.5, 0.4024], ["As", "1a", 0.0628, 0, 0.5956], ["As", "1a", 0.3834, 0, 0.4626], ["As", "1a", 0.5186, 0, 0.9105], ["As", "1a", 0.658, 0, 0.3389], ["As", "1b", 0.2476, 0.5, 0.0363], ["As", "1b", 0.8004, 0.5, 0.7657], ["As", "1b", 0.9516, 0.5, 0.2023]], "relaxed_in": "r²SCAN", "starting_structure": "a guess, made by putting other elements into another crystal's structure, and relaxing or resizing it with learned potentials"}, "values": {"mean_charges_e": {"Ca": 1.34, "Fe": 0.41, "As": -1.09}, "charges_of_unlike_sites_e": {"Fe1": 0.35, "Fe2": 0.37, "Fe3": 0.37, "Fe4": 0.37, "Fe5": 0.36, "Fe6": 0.34, "Fe7": 0.31, "Fe8": 0.3, "Fe9": 0.6, "Fe10": 0.63, "Fe11": 0.33, "Fe12": 0.62, "As1": -1.11, "As2": -1.1, "As3": -1.11, "As4": -0.99, "As5": -1.11, "As6": -1.13, "As7": -1.09}, "mean_basin_volumes_Å3": {"Ca": 12.3, "Fe": 12.3, "As": 20.0}}, "ground_state": {"method": "r²SCAN", "program": "our DFT code", "energy_above_hull_meV_per_atom": 66, "magnetic_order": "antiferromagnetic"}, "notes_on_the_results": {"notes": ["The remaining notes are on the crystal's structure and ground state.", "The crystal's relaxation began in space group P-6 with 21 atoms in the primitive cell, and didn't keep that symmetry.", "A non-collinear magnetic order, of which none was calculated, is likely to be lower."]}, "run_times": {"this_property": ["Our DFT code, r²SCAN single point with Bader charges (42 atoms, 234 k-points, spin-polarised): 2.0 h on 16 vCPUs (Intel Xeon)."]}}